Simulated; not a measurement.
{"formula": "Sc4Co4Ga", "space_group": "C2/m", "property": "electric field gradients and quadrupole couplings", "method": {"name": "r²SCAN", "program": "dft", "known_error": "In our tests on 74 crystals, none a known magnet or with a U, 83 quadrupole couplings lay typically 10% from the measured ones, but small ones can be far off, and in four salts with nearly degenerate d orbitals Fe's Mössbauer splittings were mostly 1.6 to 3 times too large."}, "notes": ["The gradients are for atoms at rest. Vzz is the tensor's principal value of largest size. A coupling is the size of eQVzz/h, for the isotope's tabulated quadrupole moment Q (Stone, IAEA, INDC(NDS)-0833, 2021). A site's number counts its element's sites in the structure's order.", "The gradients are those of the magnetic state, whose order, uneven filling of the orbitals or slight distortion can give a site a gradient or an asymmetry that the structure's symmetry forbids. Where it makes a site's atoms differ, the largest is given. An NQR line leaves out the hyperfine field of that order, which would split it.", "The remaining notes are on the crystal's structure and ground state.", "r²SCAN puts the magnetic metals Cr, Fe and Co too low in energy beside many of their compounds, so one that has been made can seem unstable, most of all where that element is among its competing phases.", "r²SCAN can give a metal moments that are too large, or that the real one lacks, and can choose the wrong order."], "caution": "Some of these results are doubtful; see the notes after them.", "values": {"sites": {"Sc1": {"Vzz_1e21_V_per_m2": 1.46, "asymmetry": 0.3, "isotope": "45Sc", "quadrupole_coupling_size_MHz": 7.79, "highest_NQR_line_MHz": 1.65}, "Sc2": {"Vzz_1e21_V_per_m2": -2.64, "asymmetry": 0.96, "isotope": "45Sc", "quadrupole_coupling_size_MHz": 14.0, "highest_NQR_line_MHz": 2.71}, "Co1": {"Vzz_1e21_V_per_m2": -3.83, "asymmetry": 0.12, "isotope": "59Co", "quadrupole_coupling_size_MHz": 38.9, "highest_NQR_line_MHz": 8.32}, "Co2": {"Vzz_1e21_V_per_m2": -1.46, "asymmetry": 0.54, "isotope": "59Co", "quadrupole_coupling_size_MHz": 14.8, "highest_NQR_line_MHz": 3.08}, "Ga": {"Vzz_1e21_V_per_m2": 11.3, "asymmetry": 0.77, "Vzz_axis": "at 89° to its shortest bond (to Co)", "isotope": "69Ga", "quadrupole_coupling_size_MHz": 46.5, "highest_NQR_line_MHz": 25.5}}}, "structure": {"cell": {"a": 9.293, "b": 4.019, "c": 8.397, "beta": 110.35}, "sites": [["Sc", "4i", 0.1126, 0, 0.3834], ["Sc", "4i", 0.2485, 0, 0.8408], ["Co", "4i", 0.4059, 0, 0.3794], ["Co", "4i", 0.4597, 0, 0.1452], ["Ga", "2a", 0, 0, 0]], "relaxed_in": "r²SCAN", "starting_structure": "a guess, made by putting other elements into another crystal's structure, and relaxing or resizing it with learned potentials"}, "ground_state": {"method": "r²SCAN", "program": "dft", "energy_above_hull_meV_per_atom": 119, "magnetic_order": "antiferromagnetic"}, "notes_on_the_results": {"notes": ["By Löwdin's projections, Ga's p orbital along the axis of Vzz holds 0.89 electrons, and the two across it 1.00 each on average. These counts move charge from anions to cations, so they compare only between sites with like neighbours, and to about 0.03 electron. In our tests an imbalance of under 0.2 electron followed the gradient poorly.", "At Sc1, Sc2, Co1 and Co2, a coarser mesh of k-points may change the gradient by up to a quarter, or by 0.04 × 10²¹ V/m² where it is small.", "Where the asymmetry is near 1, Vzz's sign and axis say little."]}, "run_times": {"this_property": ["r²SCAN single point with electric field gradients, 2 runs (18 atoms, spin-polarised): 1.8 min (324 k-points) and 2.7 min (704 k-points) on 16 vCPUs (AMD EPYC).", "r²SCAN single point (18 atoms, 360 k-points, spin-polarised): 1.9 min on 16 vCPUs (AMD EPYC).", "Together these used 1.7 vCPU-hours."]}}